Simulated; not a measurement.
{"title": "HCl splitting its H–Cl bond, from starts over SnCl and O, on bare rutile SnO₂(110) (after 1 HCl)", "sort": "a cation's further halogenation", "process": "chemical etching, by neutral molecules or atoms in a vacuum, with no ions, light or solvent", "equation": "*SnCl + HCl(g) → *SnCl–Cl + H (on 1 O)", "notation": "A star marks an atom that is bound to the rest of the solid, a dot a dangling bond, and (g) one molecule or atom in the gas. A cation is written with every halogen that touches it, shared ones included, and without its other anions, so that isn't its valence.", "surface": "bare rutile SnO₂(110). The surface had already been through *Sn + *O + HCl(g) → *Sn–Cl + *O–H. Each earlier step gave the lowest such product that a search found, whatever its barrier.", "molecules": ["HCl, hydrogen chloride"], "series": [{"series": "A molecule parts over two of the surface's atoms (the etchant: HCl; the proton's relay: none; the earlier steps: 1 × HCl on one cation; the atoms to which its halves are drawn: a cation and O)", "what_changes": "the surface and its site", "here": "bare rutile SnO₂(110); Sn and O"}, {"series": "A molecule parts over two of the surface's atoms (the etchant: HCl; the proton's relay: none; the surface: bare rutile SnO₂(110); the atoms to which its halves are drawn: Sn and O; the earlier steps' gas: HCl)", "what_changes": "the number of earlier steps on that atom", "here": "1"}, {"series": "A molecule parts over two of the surface's atoms (the etchant: HX; the proton's relay: none; the surface: bare rutile SnO₂(110); the earlier steps: 1 × HX on one Sn; the atoms to which its halves are drawn: Sn and O)", "what_changes": "the halogen X", "here": "Cl"}], "method": {"slab": "The slab was cut from the bulk crystal, with 4 trilayers, of which the lowest 2 are held. Its back is bare and relaxed. For this record DFT relaxed all but the 72 held atoms of the slab's 146 (Sn₄₈HO₉₆Cl), in a periodic cell of 11.71 by 11.71 Å at 70° (1.29 nm²) that is 30 Å high. The cell's sides and the held atoms' places were set beforehand, with our DFT code, another plane-wave PAW code.", "dft": "Plane-wave PAW DFT in VASP 6.6.1, with a cutoff of 500 eV, the Γ point alone, Gaussian smearing of 0.01 eV and a dipole correction. Each gas is one molecule in a box, at the same cutoff. The PAW datasets are VASP's Cl_h, H_GW, O_GW_new and Sn_d, whose projectors are applied in real space on slabs. Structures were converged on r²SCAN+rVV10's own forces, to 0.03 eV/Å unless a doubt says otherwise, by our optimiser, in which a learned potential only chooses the next point. Each energy is then a single point from a fresh start, with its total moment held at a whole number. Where a closed shell on a slab had orbitals that polarise easily, or a narrow gap, a start with opposed moments was tried too, and a triplet if that won, if the gap was narrow or, in r²SCAN+rVV10, if one atom had filled and empty levels close together. A molecule with a small gap was tried at other total moments. Other methods began from r²SCAN+rVV10's moments, and on a slab kept an open shell's total. The lowest state is given, and that search can miss a lower one. The values in HSE06-D3(BJ), rev-vdW-DF2 and RPBE are such single points on r²SCAN+rVV10's structures, and not those methods' own minima or saddles. RPBE has no dispersion term, so can put a state that dispersion binds, as it does a large adsorbed molecule, far too high. Short launches in RPBE start each run, seed its spins, and print the charges of r²SCAN+rVV10's orbitals, which they then hold still. Their energies and forces, of which VASP can warn, aren't used. HSE06's exact exchange is on VASP's coarser grid (PRECFOCK = Fast), which by an estimate puts about 1% of such cases off by 0.02 to 0.05 eV, or over 10% of a small value.", "search": "Paths were searched with the potential PET-MAD (PET-MAD-S 1.6, learned from r²SCAN without spin), with D3(BJ) added. From 6 choices of reacting atoms it relaxed 315 poses with the bonds half made, tried to climb from 53 of them to saddles, and drove the bonds from 78 other starts, and found 4 paths, repeats included. The choices were of these sorts: over two atoms that aren't bonded; over two bonded atoms. 3 of the lowest paths were then tried in DFT. A path, or another reaction altogether, may exist. Beside those counts, a second search from 33 new starts, with another learned potential, offered DFT no further path.", "zero_point_terms": "They are harmonic, from the vibrations of 12 atoms at and around the reacting bonds, with all the others held. DFT's are from central differences of 0.03 Å, which soften the turning of an X–H, so that a free H₂'s or HF's reads up to about 200i cm⁻¹. "}, "known_errors": ["This sort of step hasn't been checked against measurements. Where 17 saddles from the same search were set against experiments, mostly for small molecules on silicon and metals, r²SCAN+rVV10's energy from the gas was off by 0.38 eV on average (70% of their mean size), and too low in 16. These checks, and any counts of repeated searches, are from calculations in our DFT code, another code. The quickest 26 of 28 steps that were searched afresh in both codes had the same sort of outcome, though in one a search found only a part of the path. Their r²SCAN+rVV10 barriers and other energies differed by a mean 0.018 eV (under 2%), and by at most 0.05 eV but for two reaction energies (0.13 and 0.28 eV), whose searches probably found different products. The other 2 weren't compared.", "In a random 44 steps with a whole barrier, a harder search from another seed moved that by a mean 0.04 eV (3%), and lowered no highest saddle by over 0.05 eV, but in two it found only a barrier 0.3 or 0.5 eV (5 or 48%) higher. Of eight with a partial or stray path, it lowered one by 1.05 eV (75% of those barriers' mean). Of 11 with no barrier, it gave a saddle in one. ", "Energies are electronic ones, extrapolated to no smearing, with no zero-point, thermal or entropy terms and no spin–orbit coupling. They hold for this slab and coverage, and the slab's size wasn't varied for this case.", "A surface that earlier steps prepared may not be in its lowest form. "], "doubts": ["Binding on this face changes with the number of layers. On the bare slab, split water is bound about 0.1 eV (6%) more weakly than with five or six.", "Some of these results are doubtful; see the notes after them."], "reacting_bonds": {"mechanism_searched": "The molecule's Cl goes to Sn. Its H is drawn towards O, but may end elsewhere.", "where_the_product's_search_began": "over two atoms that aren't bonded", "bonds_to_form": ["Sn115–Cl147"], "bonds_to_break": ["Cl147–H148"], "pairs_that_the_search_drew_together": ["O142–H148"]}, "outcome": "No path for this step was found, so the barrier is unknown. The search ended thus: “The path has a hump, at which no saddle was found.” The product is the lowest that a separate search with the potential found, relaxed by DFT.", "values": [{"quantity": "barrier", "definition": "No path was found.", "eV": null}, {"quantity": "adsorption energy", "definition": "The energy of the adsorbed complex less that of the reactants apart. It's negative where the gas binds, before it reacts. Only places near the reacting sites were searched.", "eV": {"r²SCAN+rVV10": -0.89, "HSE06-D3(BJ)": -0.85, "rev-vdW-DF2": -0.76, "RPBE": -0.17}, "agreement": "The slab's 3 methods with dispersion agree on the sign, and span 0.13 eV, or 15% of r²SCAN+rVV10's value. RPBE, without dispersion, has the same sign as r²SCAN+rVV10.", "zero_point_term_to_add_eV": {"r²SCAN+rVV10": 0.04}}, {"quantity": "reaction energy, with further reactions", "definition": "The energy of the surface after the step less that of the reactants apart. It's negative where the step releases energy. It isn't that of the equation as written, since other bonds have changed too (in the surface after the step, Sn115–Cl145 parted).", "eV": {"r²SCAN+rVV10": -2.23, "HSE06-D3(BJ)": -2.25, "rev-vdW-DF2": -1.91, "RPBE": -1.25}, "agreement": "The slab's 3 methods with dispersion agree on the sign, and span 0.34 eV, or 15% of r²SCAN+rVV10's value. RPBE, without dispersion, has the same sign as r²SCAN+rVV10.", "zero_point_term_to_add_eV": {"r²SCAN+rVV10": 0.16}}], "states": {"about": "All of these are r²SCAN+rVV10's, unless a key names another method. An atom's number is its place in the cell, and a bonded neighbour is any atom within about 1.3 times the sum of the covalent radii, which at a saddle can be a mere contact. Energies count from the surface before the step, with any arriving gas far away. Stiff vibrations are the harmonic ones above 1300 cm⁻¹, of the atoms around the reacting bonds alone. A slab's gap and edges are those of the whole thin slab at its k-points, surface states and underside included, so they aren't the material's own. Where a molecule has no bound empty level, its LUMO is a state of its box. The dipole is the whole cell's, and is positive where its positive end is on top. Bader's charges are from VASP's smooth valence density, in basins that critic2 found, and in tests lay up to 0.23 e from those of our DFT code (about 6% of Si's, and 10% of H's). ", "in_order": [{"state": "the surface before the step", "is": "a minimum", "bonded_neighbours_Å": {"Sn115": "O127 2.07, O132 2.07, O133 2.10, O138 2.10, O103 2.10, Cl145 2.39", "O142": "Sn124 1.98, Sn123 1.98"}, "bader_charges_e": {"Sn115": 2.48, "O142": -1.19}, "gap_eV": {"r²SCAN+rVV10": 1.43, "HSE06-D3(BJ)": 2.41}, "band_edges_from_the_vacuum_eV": {"r²SCAN+rVV10": {"highest_filled": -7.82, "lowest_empty": -6.39}, "HSE06-D3(BJ)": {"highest_filled": -8.64, "lowest_empty": -6.23}}, "dipole_e_Å": -0.03}, {"state": "the arriving gas", "is": "a molecule of HCl", "lengths_Å": {"Cl147–H148": 1.28}, "stiff_vibrations_per_cm": [2979], "bonded_neighbours_Å": {"Cl147": "H148 1.28", "H148": "Cl147 1.28"}, "bader_charges_e": {"Cl147": -0.3, "H148": 0.3}, "homo_lumo_gap_eV": {"r²SCAN+rVV10": 7.79, "HSE06-D3(BJ)": 8.3}}, {"state": "the adsorbed complex", "is": "a minimum off the path, the lowest that was found with the gas whole, which may lie at another site", "energy_eV": -0.89, "lengths_Å": {"Cl147–H148": 1.39, "Cl147–Sn116": 2.62, "H148–Cl145": 1.81}, "stiff_vibrations_per_cm": [1653], "bonded_neighbours_Å": {"Sn116": "O127 2.04, O104 2.04, O134 2.06, O133 2.06, O128 2.07, Cl147 2.62", "Cl145": "Sn115 2.50", "Cl147": "H148 1.39, Sn116 2.62", "H148": "Cl147 1.39"}, "bader_charges_e": {"Sn116": 2.51, "Cl145": -0.57, "Cl147": -0.4, "H148": 0.41, "sum over the atoms from the gas": 0.01}, "gap_eV": {"r²SCAN+rVV10": 1.46, "HSE06-D3(BJ)": 2.45}, "dipole_e_Å": 0.19, "other_bonds_since_the_reactants": "Sn116–Cl147 formed"}, {"state": "the surface after the step", "is": "a minimum", "energy_eV": -2.23, "lengths_Å": {"Sn115–Cl147": 2.41, "Cl147–H148": 2.65, "O142–H148": 0.97}, "stiff_vibrations_per_cm": [3651], "bonded_neighbours_Å": {"Sn115": "O133 2.05, O127 2.05, O103 2.08, O138 2.08, O132 2.08, Cl147 2.41", "O142": "H148 0.97, Sn123 2.11, Sn124 2.12", "Cl147": "Sn115 2.41", "H148": "O142 0.97"}, "bader_charges_e": {"Sn115": 2.49, "O142": -1.3, "Cl147": -0.62, "H148": 0.67, "sum over the atoms from the gas": 0.05}, "gap_eV": {"r²SCAN+rVV10": 1.25, "HSE06-D3(BJ)": 2.13}, "band_edges_from_the_vacuum_eV": {"r²SCAN+rVV10": {"highest_filled": -7.54, "lowest_empty": -6.29}, "HSE06-D3(BJ)": {"highest_filled": -8.25, "lowest_empty": -6.12}}, "dipole_e_Å": 0.04, "other_bonds_since_the_reactants": "Sn116–Cl145 formed, and Sn115–Cl145 parted"}]}, "structures": {"about": "Positions in Å of the reacting groups and the atoms that hold them, with the vacuum along +z. The minima and saddles are r²SCAN+rVV10's. The slab is periodic in its plane, so two bonded atoms may be printed a cell apart.", "the surface before the step": "O103 9.78 2.76 15.44; Sn115 9.78 2.75 17.54; Sn123 6.56 4.57 17.73; Sn124 9.18 6.40 17.73; O127 10.42 4.72 17.54; O132 7.71 2.83 17.54; O133 11.87 2.63 17.46; O138 9.18 0.75 17.45; O142 7.87 5.49 18.90; Cl145 9.93 2.54 19.92", "the surface after the step": "O103 9.76 2.73 15.41; Sn115 9.78 2.75 17.49; Sn123 6.50 4.53 17.62; Sn124 9.24 6.43 17.61; O127 10.34 4.72 17.43; O132 7.70 2.86 17.47; O133 11.83 2.59 17.43; O138 9.17 0.75 17.47; O142 7.88 5.47 18.92; Cl145 12.53 4.67 19.92; Cl147 9.64 2.65 19.89; H148 8.28 4.91 19.60"}, "notes_on_the_results": {"doubts": ["By the surface after the step, Sn115–Cl145 parted too. The search didn't ask for that, and the energies include it.", "One of the potential's lowest adsorbed complexes reacted as DFT relaxed it, by this step or another, so there may be a way with no barrier."]}, "run_times": ["search for the lowest product with the learned potential PET-MAD and D3(BJ), 2 runs (146 to 148 atoms): 284 to 512 s each on 16 vCPUs (AMD EPYC).", "r²SCAN+rVV10 relaxation in VASP, with the learned potential PET-MAD choosing the steps (144 atoms): 1,544 s on 16 vCPUs (AMD EPYC).", "r²SCAN+rVV10 single point in VASP, after a rough start in RPBE, 8 runs (144 to 148 atoms): 441 to 689 s each on 32 vCPUs (AMD EPYC, Intel Xeon).", "r²SCAN+rVV10 relaxation of a molecule in VASP, with the learned potential PET-MAD choosing the steps (2 atoms): 57 s on 8 vCPUs (AMD EPYC).", "r²SCAN+rVV10 single point of a molecule in VASP, after a rough start in RPBE (2 atoms): 91 s on 8 vCPUs (AMD EPYC).", "r²SCAN+rVV10 relaxation in VASP, with the learned potential PET-MAD choosing the steps, 7 runs (146 to 148 atoms): 491 to 3,367 s each on 32 vCPUs (AMD EPYC).", "relaxations with the learned potential PET-MAD and D3(BJ) (146 atoms): 297 s on 8 vCPUs (AMD EPYC).", "search for the step's paths with the learned potential PET-MAD and D3(BJ), 2 runs (148 atoms): 7,007 to 19,361 s each on 16 vCPUs (AMD EPYC).", "starts for a second search with the learned potential PET-MAD and D3(BJ), 2 runs (148 atoms): 396 to 782 s each on 8 vCPUs (AMD EPYC, Intel Xeon).", "searches for saddles and their ends with a learned potential, and not DFT, 2 runs (148 atoms): 93 to 161 s each on one shared H100.", "rev-vdW-DF2 single point of a molecule in VASP, after a rough start in RPBE (2 atoms): 48 s on 8 vCPUs (AMD EPYC).", "RPBE single point of a molecule in VASP, after a rough start in RPBE (2 atoms): 26 s on 8 vCPUs (AMD EPYC).", "HSE06-D3(BJ) single point of a molecule in VASP, after a rough start in RPBE (2 atoms): 37 s on 8 vCPUs (AMD EPYC).", "rev-vdW-DF2 single point in VASP, after a rough start in RPBE, 5 runs (146 to 148 atoms): 1,056 to 2,046 s each on 16 vCPUs (AMD EPYC).", "RPBE single point in VASP, after a rough start in RPBE, 5 runs (146 to 148 atoms): 799 to 1,245 s each on 16 vCPUs (AMD EPYC, Intel Xeon).", "HSE06-D3(BJ) single point in VASP, after a rough start in RPBE, 5 runs (146 to 148 atoms): 1,438 to 2,091 s each on 32 vCPUs (AMD EPYC, Intel Xeon).", "r²SCAN+rVV10 force constants by finite differences in VASP, 5 runs (146 to 148 atoms): 12,683 to 21,593 s each on 32 vCPUs (AMD EPYC, Intel Xeon).", "r²SCAN+rVV10 force constants by finite differences in VASP (2 atoms): 359 s on 8 vCPUs (AMD EPYC).", "r²SCAN+rVV10 search for saddles and their ends in VASP, with the learned potential PET-MAD choosing the steps (148 atoms): 80,806 s on 32 vCPUs (Intel Xeon)."]}